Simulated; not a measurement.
{"material": "amorphous Hf₇₁Al₁₉Zr₁₀ oxynitride with 26% N", "nominal_atomic_percent": {"Al": 7.07, "Hf": 26.43, "N": 16.32, "O": 46.45, "Zr": 3.72}, "how_its_cells_were_made": "The learned potential PET-MAD-S 1.6 cooled 6 melts of about 101 atoms (starting temperature 4300 to 4500 K) at 95 to 99 K/ps, with its pressure corrected to DFT's, to 45% of their starting temperature, and then to 300 K in a few ps. VASP, in r²SCAN+rVV10 without spin, then relaxed each glass's atoms and volume at 0 K. Springs kept the hot anions from pairing. So fast a quench leaves more disorder than a real glass has, and the composition may really crystallise or unmix.", "cell": "Number 2 of 6. One cell's values scatter about the glass's.", "atoms_in_the_cell": {"Al": 8, "Hf": 26, "N": 16, "O": 46, "Zr": 3}, "structure": {"method": "A learned potential's quench, last relaxed in r²SCAN+rVV10 by our DFT code.", "cubic_cell_side_angstrom": 10.668, "positions_angstrom": {"Al": [[1.91, 10.0, 1.99], [5.26, 5.16, 6.93], [8.02, 8.07, 2.24], [8.03, 9.91, 7.65], [8.87, 6.15, 10.49], [2.3, 7.15, 1.95], [10.04, 2.44, 4.13], [2.14, 8.18, 4.98]], "Hf": [[10.58, 10.34, 4.28], [7.08, 3.62, 9.11], [7.95, 7.12, 7.64], [9.97, 1.92, 8.89], [2.04, 5.21, 4.83], [4.49, 4.64, 1.72], [7.11, 5.17, 4.32], [7.46, 3.08, 1.56], [5.09, 0.76, 8.56], [3.34, 8.55, 10.04], [10.41, 1.22, 1.27], [10.54, 8.95, 10.63], [4.88, 8.27, 3.35], [4.84, 3.02, 4.75], [10.11, 5.06, 2.65], [1.24, 7.02, 8.19], [1.98, 10.23, 7.71], [5.96, 6.2, 9.92], [4.8, 8.53, 7.15], [7.8, 2.19, 6.16], [6.82, 9.28, 0.07], [2.43, 1.81, 10.14], [10.05, 4.78, 6.63], [2.31, 2.53, 2.72], [1.16, 4.87, 10.56], [3.59, 0.02, 4.89]], "N": [[3.28, 10.62, 9.64], [0.03, 10.17, 2.25], [5.95, 6.84, 7.32], [2.85, 3.67, 0.84], [2.98, 8.29, 8.07], [6.3, 4.05, 5.84], [6.4, 9.02, 2.16], [7.85, 5.62, 9.06], [1.86, 1.08, 1.33], [1.27, 1.59, 8.21], [6.08, 4.26, 0.38], [8.96, 0.97, 4.74], [1.7, 10.04, 5.68], [1.78, 8.56, 0.84], [3.08, 9.39, 3.23], [5.31, 8.16, 9.89]], "O": [[8.59, 9.11, 3.77], [5.51, 9.83, 4.54], [8.11, 4.55, 2.72], [8.09, 8.74, 8.99], [3.46, 4.18, 3.59], [10.05, 0.31, 10.17], [1.06, 5.93, 1.66], [1.03, 3.79, 6.05], [9.07, 3.57, 5.14], [7.45, 6.88, 0.66], [0.92, 3.91, 3.45], [8.54, 8.77, 6.4], [2.47, 6.84, 3.71], [7.3, 1.21, 2.13], [5.81, 6.51, 3.84], [5.85, 3.64, 3.02], [4.02, 6.62, 1.54], [8.92, 3.39, 7.75], [3.82, 2.49, 8.77], [8.34, 2.59, 10.35], [8.21, 6.02, 5.82], [0.89, 1.5, 3.94], [3.93, 8.23, 5.41], [6.47, 2.15, 7.86], [0.43, 8.33, 4.43], [8.81, 0.8, 7.6], [0.49, 2.77, 10.44], [5.34, 4.68, 8.62], [6.29, 1.53, 4.98], [0.81, 4.8, 8.42], [10.03, 6.73, 7.21], [6.28, 10.01, 7.52], [2.35, 6.38, 9.82], [10.58, 5.72, 4.71], [6.23, 0.37, 10.13], [8.92, 6.77, 3.06], [0.59, 9.02, 8.66], [8.78, 8.94, 0.89], [3.87, 1.53, 3.47], [3.39, 2.02, 5.85], [3.66, 4.64, 6.22], [1.82, 6.73, 6.22], [3.97, 10.55, 7.0], [9.75, 4.86, 0.63], [10.34, 7.02, 10.01], [9.62, 2.74, 2.38]], "Zr": [[7.19, 0.02, 3.69], [2.5, 3.05, 7.27], [9.42, 7.53, 4.95]]}}, "density": {"method": "The volume that VASP's r²SCAN+rVV10 gave after the learned potential's quench.", "known_error": "It was 4% from the measured density (root mean square) in 45 oxide glasses and dense films.", "g_per_cm3": 8.33}, "thermal_conductivity": {"method": "Calculated by the harmonic theory of Allen and Feldman, in r²SCAN+rVV10 without spin, by our plane-wave PAW DFT code. That relaxed the cell's atoms again at its volume, to 0.003 eV/Å, and found its force constants by perturbation theory, at 500 eV and Γ. They were interpolated to 4×4×4 wavevectors, with the long-ranged forces of the Born charges. A mode's diffusivity sums its couplings to the others by the heat flux, and we gave that sum's delta function a Gaussian's standard deviation of 1.3 meV, which is four spacings of the lower half of the modes. The modes have Bose–Einstein statistics, and the structure is frozen at every temperature. Anharmonicity, the long free paths of sound waves, any electrons' heat and a film's interfaces are left out.", "known_error": "It usually reads low, and it failed its check on films. For about 55 bulk oxide glasses at room temperature, it gave a median 0.8 of the measured value, and 0.65 to 1.1 for eight in ten. About a quarter of those were measured as diffusivities, which we multiplied by our own heat capacities. For 19 oxide and nitride films the median was 0.8 too, but that range was 0.5 to 1.6, and it predicted the changes between one laboratory's films no better than assuming none. In–Zn and In–Ga–Zn oxides read 0.45 to 0.75, and no oxide of Hf or Zr could be checked. Other temperatures are nearly unchecked, and the cold values can be much lower still, as Si₃N₄'s was at 100 K.", "at_300_k_w_per_m_k": 0.804, "along_x_y_and_z_at_300_k_w_per_m_k": [0.778, 0.858, 0.777], "by_temperature_w_per_m_k": {"100 K": 0.389, "150 K": 0.535, "200 K": 0.651, "250 K": 0.739, "300 K": 0.804, "400 K": 0.889, "500 K": 0.937, "600 K": 0.966}}, "dielectric_response": {"method": "Perturbation theory in r²SCAN+rVV10 by our DFT code, on a shifted 2×2×2 mesh, with the ions' part from the harmonic modes at Γ. One soft mode can dominate that part in a cell.", "known_error": "These weren't themselves checked against measurements. In 356 oxide cells both constants were a median 2% above those of a method in VASP, whose static constant erred by about 25% against measured oxides. That one was 1.6 to 1.8 times too high for five of nine films with much La or Zr, and only 0.4 to 0.6 of the four highest measured constants, those of Nb₂O₅, SrTa₂O₆, LaLuO₃ and a bismuth borate.", "electronic_dielectric_constant": 4.88, "static_dielectric_constant": 19.8, "mean_born_charges_e": {"Al": 2.91, "Hf": 4.78, "N": -2.99, "O": -2.49, "Zr": 5.02}}, "run_times": ["r²SCAN+rVV10 relaxation, perturbation theory with a field and Allen–Feldman sums in our DFT code (99 atoms): 832 s on 16 vCPUs (AMD EPYC)."]}